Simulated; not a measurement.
{"series": "Ions by the loss of NH2 from Mo(NtBu)ₙ(NH2), in the gas", "what_changes": "the number of NtBu ligands, n", "about": "These values are gathered from the members' own records, and the series may have further members that aren't given here. A pair of members is compared in the methods that have both. The methods disagree on it if two put it in opposite orders, each by more than any stated margin, and it's otherwise too close to tell if one is within that margin. Signs are counted likewise. A percentage is null where the mean size is within the margin. Agreement between methods doesn't show that they're right.", "quantities": [{"quantity": "the threshold at 0 K of dissociative attachment, with the electron on what is lost, in eV", "methods_and_checks": ["A threshold is the least energy that an electron has to bring for the parts at rest, with no barrier or resonance calculated, and a negative one means that the step gives out energy. Single points in PySCF, in a triple-zeta basis with diffuse functions (quadruple zeta for CCSD(T)), on ωB97X-D3(BJ) structures, with a shared spin–orbit shift and, unless the value is vertical, zero-point energy. A member may never have been made. Each ion has the lowest form that any start reached. Other isomers weren't searched for, and may lie lower. Thresholds of attachment aren't checked against measurements."], "members": [{"member": "e⁻ + Mo(NH2) → Mo + NH2⁻", "note": "Mo(NH2) keeps 1 imaginary mode, of up to 197i cm⁻¹, which pushing the atoms that way didn't remove.", "ωB97M-V": 2.09, "PBE0-D3(BJ)": 2.1, "r²SCAN-D4": 2.06, "B2GP-PLYP-D3(BJ)": 2.12, "CCSD(T)": 1.97}, {"member": "e⁻ + Mo(NtBu)(NH2) → Mo(NtBu) + NH2⁻", "note": "The methods disagree on the spin of Mo(NtBu): the quintet is lower in PBE0-D3(BJ) and r²SCAN-D4, by up to 0.35 eV. The relaxed Mo(NtBu) is taken as the triplet in every method. In the reference determinant of CCSD(T), Mo(NtBu) is a mixture of spins (⟨S²⟩ is 2.23, against 2.00 for a pure triplet), which makes CCSD(T) and B2GP-PLYP-D3(BJ) less sure.", "ωB97M-V": 3.3, "PBE0-D3(BJ)": 3.65, "r²SCAN-D4": 3.76, "B2GP-PLYP-D3(BJ)": 3.41, "CCSD(T)": 3.21}, {"member": "e⁻ + Mo(NtBu)2(NH2) → Mo(NtBu)2 + NH2⁻", "note": "The methods disagree on the spin of Mo(NtBu)2: the singlet is lower in B2GP-PLYP-D3(BJ), by up to 0.08 eV. The relaxed Mo(NtBu)2 is taken as the triplet in every method.", "ωB97M-V": 3.41, "PBE0-D3(BJ)": 3.44, "r²SCAN-D4": 3.41, "B2GP-PLYP-D3(BJ)": 3.51}], "agreement": {"margin": 0.05, "all methods": {"on_each_member's_sign": {"agree": 3, "disagree": 0}, "on_each_pair's_order": {"agree": 2, "disagree": 1}}, "PBE0-D3(BJ) against ωB97M-V": {"on_each_member's_sign": {"agree": 3, "disagree": 0}, "on_each_pair's_order": {"agree": 2, "disagree": 1}, "mean_difference": 0.13, "mean_absolute_difference_as_percent_of_the_mean_size": 4.4, "mean_absolute_difference_in_changes_between_members_as_percent_of_their_mean_size": 25.8}, "r²SCAN-D4 against ωB97M-V": {"on_each_member's_sign": {"agree": 3, "disagree": 0}, "on_each_pair's_order": {"agree": 2, "disagree": 1}, "mean_difference": 0.143, "mean_absolute_difference_as_percent_of_the_mean_size": 5.6, "mean_absolute_difference_in_changes_between_members_as_percent_of_their_mean_size": 37.1}, "B2GP-PLYP-D3(BJ) against ωB97M-V": {"on_each_member's_sign": {"agree": 3, "disagree": 0}, "on_each_pair's_order": {"agree": 3, "disagree": 0}, "mean_difference": 0.08, "mean_absolute_difference_as_percent_of_the_mean_size": 2.7, "mean_absolute_difference_in_changes_between_members_as_percent_of_their_mean_size": 6.1}, "CCSD(T) against ωB97M-V": {"on_each_member's_sign": {"agree": 2, "disagree": 0}, "on_each_pair's_order": {"agree": 1, "disagree": 0}, "mean_difference": -0.105, "mean_absolute_difference_as_percent_of_the_mean_size": 3.9, "mean_absolute_difference_in_changes_between_members_as_percent_of_their_mean_size": 2.5}}}, {"quantity": "the threshold at 0 K of dissociative ionisation, in eV", "methods_and_checks": ["A threshold is the least energy that an electron has to bring for the parts at rest, with no barrier or resonance calculated, and a negative one means that the step gives out energy. Single points in PySCF, in a triple-zeta basis with diffuse functions (quadruple zeta for CCSD(T)), on ωB97X-D3(BJ) structures, with a shared spin–orbit shift and, unless the value is vertical, zero-point energy. A member may never have been made. Each ion has the lowest form that any start reached. Other isomers weren't searched for, and may lie lower. The check that follows covers only the members that are marked as within it. On 16 measured thresholds of dissociative ionisation (of halomethanes, three hydrides and three carbonyls), ωB97M-V is off by a mean of 0.25 eV (2.1%), which passes the limit of 3% that was set beforehand, as do its trends."], "members": [{"member": "e⁻ + Mo(NH2) → Mo⁺ + NH2 + 2 e⁻", "note": "Mo(NH2) keeps 1 imaginary mode, of up to 197i cm⁻¹, which pushing the atoms that way didn't remove.", "ωB97M-V": 9.67, "PBE0-D3(BJ)": 9.83, "r²SCAN-D4": 10.07, "B2GP-PLYP-D3(BJ)": 9.74, "CCSD(T)": 9.78}, {"member": "e⁻ + Mo(NtBu)(NH2) → Mo(NtBu)⁺ + NH2 + 2 e⁻", "note": "In the reference determinant of B2GP-PLYP-D3(BJ), Mo(NtBu)⁺ is a mixture of spins (⟨S²⟩ is 4.16, against 3.75 for a pure quartet), which makes B2GP-PLYP-D3(BJ) less sure.", "ωB97M-V": 9.96, "PBE0-D3(BJ)": 9.85, "r²SCAN-D4": 9.81, "B2GP-PLYP-D3(BJ)": 10.06, "CCSD(T)": 9.97}, {"member": "e⁻ + Mo(NtBu)2(NH2) → Mo(NtBu)2⁺ + NH2 + 2 e⁻", "note": "In the reference determinant of B2GP-PLYP-D3(BJ), Mo(NtBu)2⁺ is a mixture of spins (⟨S²⟩ is 1.30, against 0.75 for a pure doublet), which makes B2GP-PLYP-D3(BJ) less sure.", "ωB97M-V": 10.33, "PBE0-D3(BJ)": 10.12, "r²SCAN-D4": 10.08, "B2GP-PLYP-D3(BJ)": 10.61}], "agreement": {"margin": 0.05, "all methods": {"on_each_member's_sign": {"agree": 3, "disagree": 0}, "on_each_pair's_order": {"agree": 1, "disagree": 1, "too_close_to_tell": 1}}, "PBE0-D3(BJ) against ωB97M-V": {"on_each_member's_sign": {"agree": 3, "disagree": 0}, "on_each_pair's_order": {"agree": 2, "disagree": 0, "too_close_to_tell": 1}, "mean_difference": -0.0533, "mean_absolute_difference_as_percent_of_the_mean_size": 1.6, "mean_absolute_difference_in_changes_between_members_as_percent_of_their_mean_size": 56.1}, "r²SCAN-D4 against ωB97M-V": {"on_each_member's_sign": {"agree": 3, "disagree": 0}, "on_each_pair's_order": {"agree": 1, "disagree": 1, "too_close_to_tell": 1}, "mean_difference": 0.0, "mean_absolute_difference_as_percent_of_the_mean_size": 2.7, "mean_absolute_difference_in_changes_between_members_as_percent_of_their_mean_size": 98.5}, "B2GP-PLYP-D3(BJ) against ωB97M-V": {"on_each_member's_sign": {"agree": 3, "disagree": 0}, "on_each_pair's_order": {"agree": 3, "disagree": 0}, "mean_difference": 0.15, "mean_absolute_difference_as_percent_of_the_mean_size": 1.5, "mean_absolute_difference_in_changes_between_members_as_percent_of_their_mean_size": 31.8}, "CCSD(T) against ωB97M-V": {"on_each_member's_sign": {"agree": 2, "disagree": 0}, "on_each_pair's_order": {"agree": 1, "disagree": 0}, "mean_difference": 0.06, "mean_absolute_difference_as_percent_of_the_mean_size": 0.6, "mean_absolute_difference_in_changes_between_members_as_percent_of_their_mean_size": 34.5}}}, {"quantity": "the threshold at 0 K of dissociative attachment, with the electron on what remains, in eV", "methods_and_checks": ["A threshold is the least energy that an electron has to bring for the parts at rest, with no barrier or resonance calculated, and a negative one means that the step gives out energy. Single points in PySCF, in a triple-zeta basis with diffuse functions (quadruple zeta for CCSD(T)), on ωB97X-D3(BJ) structures, with a shared spin–orbit shift and, unless the value is vertical, zero-point energy. A member may never have been made. Each ion has the lowest form that any start reached. Other isomers weren't searched for, and may lie lower. Thresholds of attachment aren't checked against measurements."], "members": [{"member": "e⁻ + Mo(NH2) → Mo⁻ + NH2", "note": "Mo(NH2) keeps 1 imaginary mode, of up to 197i cm⁻¹, which pushing the atoms that way didn't remove.", "ωB97M-V": 2.14, "PBE0-D3(BJ)": 2.29, "r²SCAN-D4": 2.27, "B2GP-PLYP-D3(BJ)": 2.2, "CCSD(T)": 1.99}, {"member": "e⁻ + Mo(NtBu)(NH2) → Mo(NtBu)⁻ + NH2", "note": "In the reference determinant of B2GP-PLYP-D3(BJ), Mo(NtBu)⁻ is a mixture of spins (⟨S²⟩ is 4.26, against 3.75 for a pure quartet), which makes B2GP-PLYP-D3(BJ) less sure.", "ωB97M-V": 3.18, "PBE0-D3(BJ)": 3.33, "r²SCAN-D4": 3.28, "B2GP-PLYP-D3(BJ)": 3.44, "CCSD(T)": 3.16}, {"member": "e⁻ + Mo(NtBu)2(NH2) → Mo(NtBu)2⁻ + NH2", "ωB97M-V": 2.68, "PBE0-D3(BJ)": 2.67, "r²SCAN-D4": 2.69, "B2GP-PLYP-D3(BJ)": 3.05}], "agreement": {"margin": 0.05, "all methods": {"on_each_member's_sign": {"agree": 3, "disagree": 0}, "on_each_pair's_order": {"agree": 3, "disagree": 0}}, "PBE0-D3(BJ) against ωB97M-V": {"on_each_member's_sign": {"agree": 3, "disagree": 0}, "on_each_pair's_order": {"agree": 3, "disagree": 0}, "mean_difference": 0.0967, "mean_absolute_difference_as_percent_of_the_mean_size": 3.9, "mean_absolute_difference_in_changes_between_members_as_percent_of_their_mean_size": 15.4}, "r²SCAN-D4 against ωB97M-V": {"on_each_member's_sign": {"agree": 3, "disagree": 0}, "on_each_pair's_order": {"agree": 3, "disagree": 0}, "mean_difference": 0.08, "mean_absolute_difference_as_percent_of_the_mean_size": 3.0, "mean_absolute_difference_in_changes_between_members_as_percent_of_their_mean_size": 11.5}, "B2GP-PLYP-D3(BJ) against ωB97M-V": {"on_each_member's_sign": {"agree": 3, "disagree": 0}, "on_each_pair's_order": {"agree": 3, "disagree": 0}, "mean_difference": 0.23, "mean_absolute_difference_as_percent_of_the_mean_size": 8.6, "mean_absolute_difference_in_changes_between_members_as_percent_of_their_mean_size": 29.8}, "CCSD(T) against ωB97M-V": {"on_each_member's_sign": {"agree": 2, "disagree": 0}, "on_each_pair's_order": {"agree": 1, "disagree": 0}, "mean_difference": -0.085, "mean_absolute_difference_as_percent_of_the_mean_size": 3.2, "mean_absolute_difference_in_changes_between_members_as_percent_of_their_mean_size": 12.5}}}]}